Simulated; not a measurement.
{"formula": "CaMnSi2O6", "space_group": "C2/c", "property": "surface energy and band edges", "of": {"face": "(1 1 -1)", "termination": "CaO, with Si at 0.38 Å beneath it as cut"}, "method": {"name": "r²SCAN+U (U = 1.7 eV on Mn) on a slab, with HSE06 for the band edges that are marked so", "program": "dft", "known_error": "Magnets with a gap are untested, and on ten faces of other crystals ionisation energies were on average 0.8 eV too low in r²SCAN and 0.4 eV off in HSE06, and up to 1.7 and 1.1 too low. No slab in those tests had a U."}, "notes": ["The slab was started in the crystal's magnetic order, and no other was tried at the face.", "The band edges are the crystal's own, and leave out the face's states in the gap.", "The moments are sizes, for each element's outermost atoms, however deep those lie. Each is within a sphere whose radius is about 0.4 of its atom's shortest bond, so a change in that bond at the face changes the value by that alone.", "The cut breaks 11.5 Ca–O (2.32 to 2.77 Å), 3.8 Mn–O (2.22 Å) and 3.8 Si–O (1.69 Å) bonds per nm², for the two new faces together.", "With a U, the d or f electrons at a face may have several states, and no other was sought.", "The slab is bare and stoichiometric. A learned potential (PET-OMat) chose its cut and starting positions, from which r²SCAN+U relaxed it, with its middle held. A reconstruction may have been missed.", "The remaining notes are on the crystal's structure and ground state.", "In our tests on oxides of divalent Mn or Ni, the gap in r²SCAN with a U was mostly too narrow, by up to 1.8 eV.", "r²SCAN+U can choose the wrong magnetic order, or give one to a crystal that really has none."], "caution": "Some of these results are doubtful; see the notes after them.", "values": {"surface_energy_J_per_m2": 1.06, "ionisation_energy_eV": 4.7, "electron_affinity_eV": 1.02, "ionisation_energy_hse06_eV": 5.37, "electron_affinity_hse06_eV": 0.72, "gap_at_face_eV": 3.17, "filled_surface_states_above_valence_top_eV": 0.2, "empty_surface_states_below_conduction_bottom_eV": 0.31, "tensile_surface_stress_averaged_over_directions_N_per_m": 0.0, "outer_atoms_move_out_from_slab_middle_A": {"O": -0.06, "Ca": -0.33}, "moment_within_spheres_of_topmost_atoms_μB": {"Mn": 4.12}, "their_moment_within_spheres_in_the_crystal_μB": {"Mn": 4.22}}, "structure": {"cell": {"a": 9.956, "b": 9.116, "c": 5.279, "beta": 104.95}, "sites": [["Ca", "4e", 0, 0.198, 0.25], ["Mn", "4e", 0, 0.5938, 0.25], ["Si", "8f", 0.2123, 0.0923, 0.7621], ["O", "8f", 0.121, 0.4061, 0.1551], ["O", "8f", 0.1363, 0.2437, 0.67], ["O", "8f", 0.1518, 0.0195, 0.0022]], "relaxed_in": "r²SCAN+U (U = 1.7 eV on Mn)", "starting_structure": "a measured one from the Crystallography Open Database", "slab": {"atoms": 100, "thickness_A": 22.2, "surface_cell": {"a": 6.75, "b": 7.74, "gamma": 93.0}}}, "ground_state": {"method": "r²SCAN+U", "program": "dft", "energy_above_hull_meV_per_atom": 0, "magnetic_order": "antiferromagnetic"}, "notes_on_the_results": {"notes": ["Relaxing forms new Si–O bonds of 1.74 Å in place of severed ones.", "It moves Si atoms by up to 1.2 Å, so the values are of a face that has rearranged, and may no longer end as it was cut.", "The lowest of the face's empty states lies only 1.33 eV under the vacuum level, and so may reach well outside the face."]}, "run_times": {"this_property": ["The learned potential PET-OMat, first guess at the structure, which DFT may not use (20 atoms): 9 s on 4 vCPUs (AMD EPYC).", "The learned potential PET-OMat, screening and relaxations of candidate slabs, 4 runs: from 98 s (at most 96 atoms, 1 face) to 8.2 min (at most 96 atoms, 13 faces) on 16 vCPUs, summing to 20 min.", "r²SCAN+U relaxation in a fixed cell, 3 runs (spin-polarised, cell with vacuum): from 43 s (60 atoms, 8 k-points, 6 steps) to 2.8 min (60 atoms, 9 k-points, 7 steps) on 16 vCPUs, summing to 4.6 min.", "r²SCAN+U single point, 4 runs (spin-polarised): from 29 s (20 atoms, 54 k-points) to 3.9 min (40 atoms, 12 k-points, cell with vacuum) on 4 vCPUs, summing to 5.8 min.", "r²SCAN+U single point (60 atoms, 12 k-points, spin-polarised, cell with vacuum): 82 s on 16 vCPUs (AMD EPYC).", "r²SCAN+U single point (60 atoms, 9 k-points, spin-polarised, cell with vacuum): 4 s on one H100 GPU.", "r²SCAN+U relaxation in a fixed cell, 3 runs (spin-polarised, cell with vacuum): from 89 s (60 atoms, 12 k-points, 5 steps) to 2.1 min (100 atoms, 8 k-points, 5 steps) on 16 vCPUs, summing to 5.6 min.", "r²SCAN+U single point, 6 runs (spin-polarised, cell with vacuum): from 28 s (60 atoms, 12 k-points) to 2.7 min (100 atoms, 12 k-points) on 16 vCPUs, summing to 5.9 min.", "r²SCAN+U single point with band energies, 3 runs (spin-polarised, cell with vacuum): from 2.0 min (100 atoms, 12 k-points, bands at 22 k-points) to 3.2 min (60 atoms, 12 k-points, bands at 29 k-points) on 16 vCPUs, summing to 8.2 min.", "r²SCAN+U single point with band energies, 2 runs (20 atoms, bands at 1 k-point, spin-polarised): 28 s (24 k-points) and 34 s (36 k-points) on 4 vCPUs (Intel Xeon).", "HSE06 single point (20 atoms, 24 k-points, spin-polarised): 26 s on 16 vCPUs (AMD EPYC).", "HSE06 single point, 3 runs (spin-polarised, cell with vacuum): from 49 s (40 atoms, 6 k-points) to 7.4 min (60 atoms, 6 k-points) on 16 vCPUs, summing to 11 min.", "Together these used 16 vCPU-hours and 4 s of an H100.", "These runs were for 3 cuts of its faces together."]}}